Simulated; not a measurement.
{"formula": "La2YRh", "space_group": "Cmcm", "property": "relaxed structure and formation energy", "method": {"name": "r²SCAN", "program": "dft", "known_error": "On alloys and other crystals with few anions or none in our tests, it missed measured formation enthalpies by 0.05 eV per atom and volumes by 1.5% on average. Its competing phases and elements may have used any of our builds. Put on one zero, their energies agreed within 0.13 meV per atom in nine of ten, but about one magnetic run in fifty ended in another state."}, "notes": ["The hull is built from a list of measured and predicted phases of these elements, in the same method. Most of those were relaxed by a learned potential and then loosely by DFT, which in a few left the potential's cell as it was.", "In our tests the cohesive energies of 22 transition metals missed by 0.4 eV per atom on average, and a compound carries its elements' errors in proportion.", "The states at the Fermi level are averaged over about 0.1 eV.", "The formation energy is relative to double hcp La, hcp Y (ferromagnetic in r²SCAN, unlike the real metal; the moments lower that metal by about 40 meV per Y atom) and fcc Rh."], "caution": "Some of these results are doubtful; see the notes after them.", "values": {"formation_energy_eV_per_atom": -0.43, "energy_above_hull_meV_per_atom": 61, "cohesive_energy_eV_per_atom": 4.79, "band_gap_eV": 0.0, "states_at_fermi_level_per_eV_per_atom": 0.98, "unenhanced_sommerfeld_coefficient_mJ_per_K2_per_mol_of_atoms": 2.31, "density_g_per_cm3": 6.49, "volume_Å3_per_atom": 30.04, "magnetic_order": "ferromagnetic", "kind_of_order_is_decided_in_this_method": false, "net_moment_μB_per_formula_unit": 0.47, "dimensions_of_bonding": 3, "is_polar": false, "nearest_neighbours_Å": {"La–Rh": 2.88, "Y–Rh": 2.94}, "neighbours": {"La": "3 Rh (2 at 2.88 and 1 at 3.67 Å, the nearest two 85° apart), 6 La at 3.61 to 3.90 Å and 5 Y (1 at 3.73, 2 at 3.85 and 2 at 3.87 Å)", "Y": "3 Rh (2 at 2.94 and 1 at 3.79 Å, the nearest two 83° apart) and 10 La (2 at 3.73, 4 at 3.85 and 4 at 3.87 Å)", "Rh": "6 La (4 at 2.88 and 2 at 3.67 Å) and 3 Y (2 at 2.94 and 1 at 3.79 Å)"}, "shortest_distances_of_other_pairs_Å": {"Y–Y": 3.9, "Rh–Rh": 3.9}, "lowest_mixture_of_other_formulas": [{"formula": "La7Rh3", "space_group": "P6_3mc", "share_of_atoms": 0.5, "formation_energy_eV_per_atom": -0.572, "structure_is_from": "the Materials Project"}, {"formula": "Y5Rh2", "space_group": "C2/c", "share_of_atoms": 0.35, "formation_energy_eV_per_atom": -0.586, "structure_is_by_analogy": true}, {"formula": "La", "share_of_atoms": 0.15}], "energy_above_that_mixture_meV_per_atom": 61}, "structure": {"cell": {"a": 3.904, "b": 11.978, "c": 10.276}, "sites": [["La", "8f", 0, 0.1386, 0.07], ["Y", "4c", 0, 0.4089, 0.25], ["Rh", "4c", 0, 0.7249, 0.25]], "relaxed_in": "r²SCAN", "before_relaxation": {"source": "a calculated one from the Alexandria database", "space_group": "Cmcm", "cell": {"a": 3.921, "b": 11.93, "c": 10.162}, "sites": [["La", "8f", 0, 0.1388, 0.0675], ["Y", "4c", 0, 0.4136, 0.25], ["Rh", "4c", 0, 0.7255, 0.25]]}}, "notes_on_the_results": {"notes": ["DFT reaches this structure both by itself and after a learned potential has taken the relaxation's first steps. No distortion of lower symmetry was looked for, except any that an order of spins or orbitals brings, so the crystal may be unstable against one.", "Another structure of this formula, one from Alexandria in space group Pnma, lies 39 meV per atom below the crystal. That structure has a formation energy of −0.469 eV per atom and 30.4 Å³ per atom, and is listed with 16 atoms in its primitive cell. On its own mesh of k-points, that structure's gap is zero in r²SCAN.", "The magnetic order is undecided, since a rougher run with opposed spins, which are slight within the atomic spheres, ended near or below parallel spins and wasn't followed up. DFT often gives a metal weak moments that the real one lacks, so this one's may not be real."]}, "run_times": {"relaxation_and_ground_state": ["The learned potential PET-MAD, first guess at the structure, which DFT may not use (8 atoms): 14 s on 4 vCPUs (AMD EPYC).", "r²SCAN single point, 12 runs (8 atoms): from 17 s (162 k-points, light settings) to 2.3 min (162 k-points, spin-polarised, light settings) on 4 vCPUs (Intel Xeon), summing to 14 min.", "r²SCAN single point, 2 runs (8 atoms, spin-polarised): 48 s (432 k-points) and 63 s (162 k-points, light settings) on 16 vCPUs (Intel Xeon).", "r²SCAN relaxation, 4 runs (8 atoms): from 10 s (180 k-points, 6 steps) to 87 s (160 k-points, spin-polarised, 7 steps) on 16 vCPUs, summing to 2.2 min.", "r²SCAN single point with band energies (8 atoms, 432 k-points, bands at 168 k-points, spin-polarised): 33 s on 16 vCPUs (AMD EPYC).", "Together these used 2.2 vCPU-hours."]}}